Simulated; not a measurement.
{"formula": "Zr6BCl14", "space_group": "Cmce", "property": "band gap", "method": {"name": "HSE06, without phonons or spin–orbit coupling", "program": "dft", "known_error": "We have no test on such magnets, and in our tests on 44 magnetic insulators of 3d metals HSE06 missed the measured gap by 0.7 eV on average."}, "notes": ["Whether the gap is direct is judged in the zone of the magnetic cell, which is twice as large as the crystal's primitive cell and folds its bands.", "The remaining notes are on the crystal's structure and ground state.", "r²SCAN can choose the wrong magnetic order, or give one to a crystal that really has none."], "values": {"band_gap_eV": 0.6, "gap_type": "direct", "least_direct_gap_eV": 0.6, "sizes_of_the_largest_moments_within_atomic_spheres_μB": {"Zr": 0.1}}, "structure": {"cell": {"a": 14.332, "b": 12.751, "c": 11.624}, "sites": [["Zr", "8f", 0, 0.1504, 0.1096], ["Zr", "16g", 0.1187, 0.0707, 0.8834], ["B", "4a", 0, 0, 0], ["Cl", "8d", 0.2519, 0, 0], ["Cl", "8e", 0.25, 0.3481, 0.25], ["Cl", "8f", 0, 0.1592, 0.7405], ["Cl", "16g", 0.1223, 0.0866, 0.2497], ["Cl", "16g", 0.1233, 0.2433, 0.992]], "relaxed_in": "r²SCAN", "starting_structure": "a measured one from the Crystallography Open Database"}, "ground_state": {"method": "r²SCAN", "program": "dft", "energy_above_hull_meV_per_atom": 0, "band_gap_eV": 0.21, "magnetic_order": "antiferromagnetic"}, "notes_on_the_results": {"notes": ["The remaining notes are on the crystal's structure and ground state.", "Each spin is spread over several atoms or lies between them. The spin density's absolute value adds up to 1.25 μB per formula unit, and the moments within atomic spheres, without their signs, to 0.50. The state that counts as parallel spins has a net moment of 1.00 μB per formula unit."]}, "run_times": {"this_property": ["HSE06 single point with band energies, 2 runs (84 atoms, 2 k-points, bands at 3 k-points, spin-polarised): 4.0 to 7.3 min each on 32 vCPUs (Intel Xeon)."]}}